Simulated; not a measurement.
{"reaction": "RhCp(CO)(PEt3) → RhCp(CO) + PEt3", "what": "Loss of PEt3 from carbonyl(cyclopentadienyl)(triethylphosphine)rhodium as a neutral molecule, in the gas", "ligands": {"Cp": "cyclopentadienyl", "CO": "carbonyl", "PEt3": "triethylphosphine"}, "about": "Each species is calculated as one uncharged molecule in vacuum, in its lowest form found, whatever its form in a real solid, liquid or vapour. Molecules are chosen to fill series, and some have never been made.", "series": ["Loss of PEt3 from MCp(CO)(PEt3) as a neutral molecule, in the gas", "Loss of L from RhCp(CO)L as a neutral molecule, in the gas"], "method": {"program": "The DFT code, in Gaussian basis sets, with all electrons and scalar relativity (X2C).", "structures": "Shapes, conformers and spins were searched with the learned potential OrbMol-v2. The lowest few of each spin were then relaxed in PBE0-D3(BJ), which also gave the harmonic vibrations. That used x2c-TZVPPall on C and H, and the energies' basis on other atoms.", "energies": "Single points on those structures, each with a search for lower electronic states, in x2c-TZVPPall (quadruple zeta from K on) with added diffuse functions, and with no counterpoise correction. Open shells are unrestricted, and so is a singlet where that lowers it. Each species has the spin that is lowest in ωB97M-V, which is the main method. ωB97M(2) is a double hybrid. Its second-order term can fail badly for a partly filled d shell, above all in the first row.", "CCSD(T)": "On restricted Hartree–Fock orbitals, in x2c-TZVPPall, plus MP2's change on going to x2c-QZVPPall with added diffuse functions. Hf to Hg instead have cc-pwCVTZ-PP and cc-pwCVQZ-PP, with core potentials. The valence is correlated, with any shells just under it, and the rest is frozen. It isn't extrapolated to a complete basis.", "thermal_terms": "An ideal gas at 1 bar, of rigid rotors with PBE0-D3(BJ)'s unscaled harmonic vibrations. The entropy of modes under about 100 cm⁻¹ is damped by Grimme's formula. Only one conformer counts, so entropies and free energies of floppy molecules are rough. All the methods share these terms, and the spin–orbit shift.", "charges_and_bond_orders": "Intrinsic charges and spin populations come from the DFT code's own form of intrinsic atomic orbitals, and bond orders are Wiberg–Mayer indices in similar orbitals.", "spin_orbit_coupling": "Its shift is that of self-consistent two-component PBE0, in a triple-zeta basis with spin–orbit core potentials on heavy atoms. A light degenerate radical has its first-order lowering instead, and a free F, Cl or Br atom has its hydride's shift plus that lowering (an atom's from the DFT code's built-in PBE atom)."}, "check_against_measurements": "This reaction counts as unchecked, as the check had too few cases like it. On 25 measured binding enthalpies of neutral ligands (mostly CO on transition metals, and amines and ethers on group 13), ωB97M-V is off by a mean of 13 kJ/mol (12%), and misses the marks that were set beforehand.", "check_of_the_search": "Of 139 random reactions that were searched again, with 2.5 times the effort and other random starts, 0 of 263 species and 2 of 32 saddles came out over 4 kJ/mol lower. The largest fall in a barrier was 41 kJ/mol (13%). The reaction enthalpies moved by a mean of 0.1 kJ/mol (0.04%). That leaves out 1 whose repeat hadn't ended.", "doubts": ["Some of these results are doubtful; see the notes after them."], "products_less_reactants": {"enthalpy_at_298_K_kJ_per_mol": {"ωB97M-V": 253.4, "PBE0-D3(BJ)": 267.2, "r²SCAN-D4": 270.5, "ωB97M(2)": 279.2, "CCSD(T)": 271.4}, "agreement": "The 5 values agree on its sign. They span 26 kJ/mol, or 10% of ωB97M-V's.", "its_parts_kJ_per_mol": {"ωB97M-V electronic energy": 263.8, "spin–orbit shift": -0.8, "PBE0-D3(BJ) zero-point energy": -10.1, "heating to 298 K": 0.5}, "PBE0-D3(BJ)_entropy_at_298_K_J_per_mol_K": 195, "ωB97M-V_Gibbs_energy_at_1_bar_kJ_per_mol": {"298 K": 195, "500 K": 154, "700 K": 113}, "D3(BJ)_dispersion's_part_of_PBE0's_value_kJ_per_mol": 35.8}, "the_broken_bond_in_PBE0-D3(BJ)": {"ligand": "PEt3", "distances_Å": {"Rh–P": 2.225}, "bond_order": 0.69, "relaxed_force_constant_N_per_m": 217, "ligand's_intrinsic_charge_e": 0.35, "ligand's_Bader_charge_e": 0.34, "electronic_energy_to_part_the_unrelaxed_fragments_kJ_per_mol": 288, "their_relaxation_afterwards_kJ_per_mol": {"the rest": -7, "the ligand": -4}}, "ceilings_on_the_rate": {"method": "A rough ceiling, as no path was searched: the equilibrium constant, times the rate at which the two products would rejoin if every collision of hard spheres 5 Å across did so, and at most kT/h. A barrier to rejoining, a change of spin or the need to line up makes the real rate lower, perhaps by powers of ten. It's the forward rate alone, in the high-pressure limit, so a small molecule at a reactor's pressure can be far slower, and a surface far faster. The rates aren't checked against measurements, and an error of 10 kJ/mol changes one 8-fold at 300 °C. The methods share their entropies, whose error can be tenfold too, and isn't in the spread.", "200 °C": {"log10_of_the_rate_per_s": {"ωB97M-V": -7.9, "PBE0-D3(BJ)": -9.5, "r²SCAN-D4": -9.8, "ωB97M(2)": -10.8, "CCSD(T)": -9.9}, "spread_across_methods_in_powers_of_ten": 2.8, "in_ωB97M-V": {"set_by": "the products' parting", "ΔH_kJ_per_mol": 252, "log10_of_the_prefactor_of_exp(−ΔH/RT)_per_s": 19.8}}, "300 °C": {"log10_of_the_rate_per_s": {"ωB97M-V": -3.0, "PBE0-D3(BJ)": -4.3, "r²SCAN-D4": -4.6, "ωB97M(2)": -5.4, "CCSD(T)": -4.7}, "spread_across_methods_in_powers_of_ten": 2.3, "in_ωB97M-V": {"set_by": "the products' parting", "ΔH_kJ_per_mol": 250, "log10_of_the_prefactor_of_exp(−ΔH/RT)_per_s": 19.8}}, "400 °C": {"log10_of_the_rate_per_s": {"ωB97M-V": 0.4, "PBE0-D3(BJ)": -0.7, "r²SCAN-D4": -0.9, "ωB97M(2)": -1.6, "CCSD(T)": -1.0}, "spread_across_methods_in_powers_of_ten": 2.0, "in_ωB97M-V": {"set_by": "the products' parting", "ΔH_kJ_per_mol": 249, "log10_of_the_prefactor_of_exp(−ΔH/RT)_per_s": 19.7}}}, "species": [{"species": "RhCp(CO)(PEt3)", "name": "carbonyl(cyclopentadienyl)(triethylphosphine)rhodium", "formula": "C12H20OPRh", "spin": "singlet", "spins_tried": ["singlet", "triplet"], "starts_relaxed": {"by the learned potential": 46, "by DFT, until clearly higher": 4}, "in_PBE0-D3(BJ)": {"bonds_to_the_centre": [{"ligand": "Cp", "count": 1, "binds": "by 5 of its 5 possible donor atoms", "distances_Å": {"Rh–C": [2.24, 2.279, 2.283, 2.301, 2.301]}, "sum_of_those_bonds'_orders": 0.91, "ligand's_intrinsic_charge_e": -0.49}, {"ligand": "CO", "count": 1, "distances_Å": {"Rh–C": 1.808}, "bond_order": 1.2, "relaxed_force_constant_N_per_m": 391, "ligand's_intrinsic_charge_e": -0.21}, {"ligand": "PEt3", "count": 1, "distances_Å": {"Rh–P": 2.225}, "bond_order": 0.69, "relaxed_force_constant_N_per_m": 217, "ligand's_intrinsic_charge_e": 0.35}], "angles_degrees": {"C–Rh–Cp": [141], "C–Rh–P": [86], "Cp–Rh–P": [133]}, "centre's_charge_e": {"intrinsic": 0.35, "Bader": 0.23}, "dipole_moment_D": 3.94, "highest_filled_level_eV": -5.11, "orbital_gap_eV": 4.74, "zero_point_energy_kJ_per_mol": 771.8, "entropy_at_298_K_J_per_mol_K": 579, "strongest_harmonic_infrared_bands_[cm⁻¹,km/mol]": [[771, 62], [793, 102], [2037, 867], [3048, 71], [3124, 92]], "atoms_Å": "Rh 0.000 0.000 0.000; C -1.314 -0.910 1.655; C -0.185 -1.728 1.480; C 0.982 -0.961 1.818; C 0.569 0.326 2.205; C -0.846 0.382 2.039; H -2.342 -1.192 1.494; H -0.193 -2.765 1.185; H 1.996 -1.329 1.820; H 1.205 1.133 2.530; H -1.469 1.238 2.249; C -0.569 1.307 -1.112; O -0.911 2.121 -1.856; C 2.891 -2.932 -2.471; C 2.146 -2.265 -1.327; P 1.077 -0.836 -1.759; C 2.197 0.300 -2.657; C 3.288 0.878 -1.772; C 0.022 -1.462 -3.119; C -0.935 -2.551 -2.667; H 3.562 -2.236 -2.978; H 3.499 -3.759 -2.100; H 2.207 -3.339 -3.217; H 2.841 -1.896 -0.570; H 1.499 -2.979 -0.813; H 2.617 -0.218 -3.523; H 1.558 1.098 -3.043; H 3.868 1.629 -2.310; H 2.852 1.347 -0.888; H 3.982 0.106 -1.433; H 0.655 -1.802 -3.943; H -0.533 -0.593 -3.479; H -1.619 -2.828 -3.471; H -1.525 -2.208 -1.815; H -0.401 -3.455 -2.364"}}, {"species": "RhCp(CO)", "name": "carbonyl(cyclopentadienyl)rhodium", "formula": "C6H5ORh", "spin": "singlet", "spins_tried": ["singlet", "triplet"], "electronic_energies_of_other_low_spins_over_this_one_kJ_per_mol": {"triplet": {"ωB97M-V": 8.7, "PBE0-D3(BJ)": 3.5, "r²SCAN-D4": 1.0, "ωB97M(2)": 16.2}}, "starts_relaxed": {"by the learned potential": 82, "by DFT, until clearly higher": 2}, "in_PBE0-D3(BJ)": {"bonds_to_the_centre": [{"ligand": "Cp", "count": 1, "binds": "by 5 of its 5 possible donor atoms", "distances_Å": {"Rh–C": [2.115, 2.259, 2.259, 2.307, 2.308]}, "sum_of_those_bonds'_orders": 1.35, "ligand's_intrinsic_charge_e": -0.33}, {"ligand": "CO", "count": 1, "distances_Å": {"Rh–C": 1.829}, "bond_order": 1.17, "relaxed_force_constant_N_per_m": 320, "ligand's_intrinsic_charge_e": -0.15}], "angles_degrees": {"C–Rh–Cp": [137]}, "centre's_charge_e": {"intrinsic": 0.49, "Bader": 0.39}, "dipole_moment_D": 2.36, "highest_filled_level_eV": -5.4, "orbital_gap_eV": 2.83, "zero_point_energy_kJ_per_mol": 239.7, "entropy_at_298_K_J_per_mol_K": 364, "strongest_harmonic_infrared_bands_[cm⁻¹,km/mol]": [[565, 19], [788, 72], [1030, 21], [1388, 12], [2065, 1076]], "atoms_Å": "Rh 0.000 0.000 0.000; C 1.709 1.435 -0.586; C 0.484 2.105 -0.661; C -0.117 2.011 0.646; C 0.835 1.415 1.550; C 1.925 1.011 0.772; H 2.392 1.267 -1.405; H 0.049 2.567 -1.531; H -1.059 2.452 0.933; H 0.705 1.276 2.610; H 2.794 0.477 1.127; C -1.739 -0.560 0.103; O -2.834 -0.896 0.172"}}, {"species": "PEt3", "name": "triethylphosphine", "formula": "C6H15P", "smiles": "CCP(CC)CC", "spin": "singlet"}], "notes_on_the_results": {"doubts": ["The DFT code warned of RhCp(CO) in r²SCAN-D4 (changed spin), so that method's value is less sure.", "In ωB97M-V the triplet of RhCp(CO) is only 9 kJ/mol higher, which is too little to be sure of its spin."]}, "run_times": ["search over shapes, conformers and spins, with the learned potential OrbMol-v2, 3 runs (13 to 35 atoms): 41 to 482 s each on 4 vCPUs (AMD EPYC).", "PBE0-D3(BJ) relaxations and vibrations, in the DFT code (35 atoms): 1,257 s on 16 vCPUs (AMD EPYC).", "single points in four functionals, with PBE0's charges and bond orders, in the DFT code (35 atoms): 302 s on 16 vCPUs (AMD EPYC).", "PBE0-D3(BJ) relaxations and vibrations, in the DFT code, 2 runs (13 to 22 atoms): 71 to 498 s each on 8 vCPUs (AMD EPYC).", "single points in four functionals, with PBE0's charges and bond orders, in the DFT code, 3 runs (13 to 22 atoms): 69 to 234 s each on 8 vCPUs (AMD EPYC).", "PBE0 single points without and with spin–orbit coupling, in the DFT code (35 atoms): 29 s on 16 vCPUs (AMD EPYC).", "CCSD(T) in a triple-zeta basis, and MP2 in a quadruple-zeta one, in the DFT code (35 atoms): 147 s on one H100.", "PBE0 single points without and with spin–orbit coupling, in the DFT code (13 atoms): 126 s on 4 vCPUs (AMD EPYC).", "CCSD(T) in a triple-zeta basis, and MP2 in a quadruple-zeta one, in the DFT code, 2 runs (13 to 22 atoms): 193 to 247 s each on 16 vCPUs (AMD EPYC).", "PBE0 single points without and with spin–orbit coupling, in the DFT code (22 atoms): 8 s on 8 vCPUs (AMD EPYC).", "PBE0-D3(BJ) single points of the two unrelaxed fragments, in the DFT code (13 atoms): 24 s on 16 vCPUs (AMD EPYC)."]}